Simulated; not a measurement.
{"formula": "InMo3Te3", "space_group": "P6_3/m", "property": "Bader charges", "method": {"name": "r²SCAN+rVV10, with Bader's analysis of the density", "program": "our DFT code", "known_error": "In our tests on over 100 crystals, our DFT code's and VASP's mean charges of an element differed by 0.01 e in the median, and by about 0.3 e at most, in perchlorates, where our DFT code's match a calculation with all the electrons."}, "notes": ["A Bader charge is not an oxidation state: in a salt it's usually smaller, and in an alloy it also counts how the atoms share the space.", "Our own script averages the atoms' charges, and gives any maximum of the density on a bond between two like atoms of a non-metal or metalloid to those atoms.", "Electrons between the atoms, as in an electride, count as an atom's unless the density has a maximum there.", "The values leave out spin–orbit coupling."], "structure": {"cell": {"a": 9.456, "c": 4.581}, "sites": [["In", "2c", "1/3", "2/3", 0.25], ["Mo", "6h", 0.03, 0.1736, 0.25], ["Te", "6h", 0.373, 0.3073, 0.25]], "relaxed_in": "r²SCAN+rVV10", "starting_structure": "a calculated one from the Materials Project"}, "values": {"mean_charges_e": {"In": 0.59, "Mo": 0.46, "Te": -0.66}, "mean_basin_volumes_Å3": {"In": 27.8, "Mo": 15.2, "Te": 34.6}}, "ground_state": {"method": "r²SCAN+rVV10", "program": "our DFT code", "energy_above_hull_meV_per_atom": 0, "magnetic_order": "none"}, "run_times": {"this_property": ["Our DFT code, r²SCAN+rVV10 single point with Bader charges (14 atoms, 297 k-points): 14 s on 16 vCPUs (AMD EPYC)."]}}